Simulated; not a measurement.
{"material": "amorphous Sc₀.₇Y₀.₃O₁.₅ on 4H-SiC", "family": "amorphous insulators on GaN and silicon carbide", "design": {"channel": "4H-SiC", "host": "Sc", "guest": "Y", "share": 0.3, "nitrogen": 0}, "what": "band alignment of amorphous Sc₀.₇Y₀.₃O₁.₅ on 4H-SiC(0001)", "method": "The line-up is the mean of 8 stacks in r²SCAN, and the insulator's edges are the median of 5 vibrating cells in dielectric-dependent PBE0. All were quenched with the learned potential PET-MAD. The channel's edges are HSE06's, with spin–orbit coupling. The code is our DFT code, but for the channel's lattice and spin–orbit shift and the permittivity, which are VASP's. The interfaces are abrupt, with no interlayer. A stack has a gap if r²SCAN gives it over 0.3 eV at its one k-point. The others are averaged in, and the barriers are unsound if they are the majority. VASP is version 6.6.1, in our patched build r9 for the channel, and our patched build r10 for the permittivity. Stacks and cells of the glass are tested by their structures, with limits of our own, and those that fail are left out of the means. A stack fails if no chain of bonds leads through its insulator, if it holds a molecule of N₂, or if it partly crystallised. A cell of the glass fails for either of the last two reasons, and also counts as partly crystallised if neighbouring cations' bond-order vectors q₆ overlap by over 0.5 on average. One with a bond between two anions is also run in r²SCAN on 2×2×2 k-points, and fails unless it has a gap of at least 0.5 eV there. Any that fail several tests are counted under only one. The method's own check against measurements was made without these tests. PET-MAD gives forces in two ways, as the gradient of its energy and by a quicker direct prediction, which needn't agree with it. The glass alone was quenched with the gradient. The stacks, and the glasses in the method's own check against measurements, were quenched with the direct forces. On average, the middles of the stacks' films are 89% as dense as the glass. The optical permittivity is from r²SCAN in VASP.", "check_against_measurements": {"summary": "Barriers for holes were compared with 18 photoemission values from three groups, mostly of simple oxides on GaN. A change of insulator within one group's values was 0.63 eV off, against 1.03 eV for predicting no change, but among the metal oxides alone it was hardly better than predicting no change. Barriers for electrons failed the same check (1.6 eV off, no better than no change), and oxynitrides, the interface's own dipole and the other properties are unchecked.", "properties": {"barrier for holes": {"bar": "missed, with an error in a change of 0.63 eV, where 0.5 was allowed and predicting no change gives 1.03", "least_change_taken_as_resolved": "0.65 eV"}}, "failed": {"barrier for electrons": "an error in a change of 1.63 eV, against a bar of 0.50 and 1.60 for predicting no change"}}, "known_limit": "Against 12 measured cases on GaN and SiC, ten of this method's conduction edges were within about 0.8 eV, as often high as low. MgO's was about 3 eV too low, and that of an oxide of Al and Ti 1.5 eV too high. So a change in the barrier for electrons between insulators was no better than predicting none.", "caveats": ["By our own rule, a cell is partly crystallised if its cations' strongest Bragg peak is over half a perfect crystal's. Glassy ones have 0.15 to 0.4 of it, and some lie between.", "The hybrid's gaps of these glasses can miss those of real films by about 2 eV either way. Silica's is 9.9 eV against a measured 8.9 (Afanas'ev and Stesmans, 2000), and MgO's barriers on GaN are 2.3 eV for holes and 0.1 for electrons, against a measured 1.2 and 2.8 (Supardan and colleagues, 2019)."], "percent_of_stacks_with_a_gap": 100.0, "channel_gap_ev": 3.137, "values": {"electron_barrier_ev": 0.539, "hole_barrier_ev": 2.303, "insulator_gap_ev": 5.979, "density_g_cm3": 4.107, "optical_permittivity": 4.063}, "standard_errors_of_sampling": {"electron_barrier_ev": 0.134, "hole_barrier_ev": 0.114, "insulator_gap_ev": 0.105, "density_g_cm3": 0.03, "optical_permittivity": 0.02}, "tests_of_the_structures": {"stacks": {"calculated": 10, "passed": 8, "partly_crystallised": 2}, "cells_of_the_glass": {"calculated": 6, "passed": 5, "partly_crystallised": 1}}, "definitions": "The barrier for holes is the channel's valence edge less the insulator's, and that for electrons is the insulator's conduction edge less the channel's. By our own rule, the glass's valence edge passes over one filled level for every 20 anions, which in oxides usually puts it 0.2 to 0.7 eV under the highest, and with nitrogen can put it further. Its conduction edge passes over up to as many empty levels that are spread over fewer than ten atoms.", "run_times": ["r²SCAN and HSE06 on the channel's crystal in our DFT code (8 atoms): 8 s on 16 vCPUs (Intel Xeon).", "melt and quench of the insulator on the channel with PET-MAD, 10 runs (280 atoms): 1,097 to 1,661 s each on 16 vCPUs (AMD EPYC).", "r²SCAN relaxation of the stack in our DFT code, 10 runs (376 atoms): 222 to 621 s each on 16 vCPUs (AMD EPYC, Intel Xeon).", "melt, quench and vibrations of the glass with PET-MAD, on its energy's gradient, 6 runs (100 atoms): 3,804 to 4,006 s each on 4 vCPUs (AMD EPYC).", "r²SCAN relaxation of the glass in our DFT code, 6 runs (100 atoms): 79 to 200 s each on 16 vCPUs (AMD EPYC, Intel Xeon).", "levels of the glass in our DFT code, once with HSE06 and twice with dielectric-dependent PBE0, 6 runs (100 atoms): 194 to 535 s each on 16 vCPUs (AMD EPYC, Intel Xeon)."]}